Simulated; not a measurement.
{"formula": "Mg2NiCu", "space_group": "P4/mmm", "property": "plasma frequency and Fermi velocity", "method": {"name": "r²SCAN", "program": "The DFT code and BoltzTraP2 26.3.1", "known_error": "In our tests on 28 metals, its plasma frequencies missed the measured ones by 13% in the median and were mostly too high, most of all in the magnets Fe and FeSn, at 1.7 and 2.6 times the measured."}, "notes": ["BoltzTraP2 interpolated the bands from 432 irreducible k-points. The sums over the Fermi surface are at 300 K, without spin–orbit coupling. The plasma frequency is Drude's, unscreened. All electrons are taken to have one mean free path λ, which isn't calculated. Correlations that make electrons heavier are left out.", "These are the figures of the magnetic order that is given, and can change much with that order."], "caution": "The crystal's structure or ground state is in some doubt; see the notes after the results.", "values": {"plasma_frequency_eV": 6.04, "rms_fermi_velocity_1e5_m_per_s": 7.5, "resistivity_times_mean_free_path_1e-16_ohm_m2": 10.7, "lowest_plasma_frequency_eV": 5.99, "highest_plasma_frequency_eV": 6.16, "resistivity_times_mean_free_path_along_best_axis_1e-16_ohm_m2": 10.6, "resistivity_times_mean_free_path_along_worst_axis_1e-16_ohm_m2": 10.9}, "structure": {"cell": {"a": 3.043, "c": 6.247}, "sites": [["Mg", "2g", 0, 0, 0.2409], ["Ni", "1c", 0.5, 0.5, 0], ["Cu", "1d", 0.5, 0.5, 0.5]], "relaxed_in": "r²SCAN", "starting_structure": "a calculated one from the Alexandria database"}, "ground_state": {"method": "r²SCAN", "program": "dft", "energy_above_hull_meV_per_atom": 61, "magnetic_order": "antiferromagnetic", "kind_of_order_is_decided_in_this_method": false}, "notes_on_the_results": {"notes": ["The plasma frequency is 5.99 eV in the ab plane and 6.16 along c, with a root mean square of 6.04. On their own k-mesh, these sums have 0.36 states per eV and atom at the Fermi level.", "The resistivity times λ is 10.6 × 10⁻¹⁶ Ω m² in the ab plane and 10.9 along c, with a harmonic mean of 10.7.", "The remaining notes are on the crystal's structure and ground state.", "The crystal's relaxation began in space group Pmmm with 4 atoms in the primitive cell, and ended within 0.03 Å of the higher symmetry of space group P4/mmm.", "The magnetic order is undecided, since the lowest states are too close to rank with confidence. DFT often gives a metal weak moments that the real one lacks, so this one's may not be real."]}, "run_times": {"this_property": ["r²SCAN single point with band energies, 5 runs (8 atoms, 1,936 k-points, spin-polarised): from 16 s (bands at 432 k-points) to 23 s (bands at 180 k-points) on 16 vCPUs, summing to 1.7 min.", "BoltzTraP2, band interpolation and Boltzmann transport, 3 runs (8 atoms): from 22 s (14 bands, 84 irreducible k-points) to 35 s (18 bands, 432 irreducible k-points) on 4 vCPUs (Intel Xeon), summing to 89 s.", "Together these used 33 vCPU-minutes."]}}